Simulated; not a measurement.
{"what": "The passage of one V atom through monolayer 1H-NbS₂ with no defect.", "series": ["Metals through monolayer 1H-NbS₂ with no defect (the metal changes)", "V through openings in monolayer 1H-NbS₂ (the opening changes)", "V through sheets with no defect (the sheet changes)"], "method": "Plane-wave PAW DFT in our DFT code, with a smooth cutoff about 390 eV, Gaussian smearing of 0.1 eV, a dipole correction and a search for lower electronic states at each minimum and top. Structures, and every value that names no other method, are from rev-vdW-DF2 on a shifted 2×2 k-mesh, at its own lattice constant. The values of r²SCAN+rVV10, RPBE are single points at those structures, and not their own minima or saddles. RPBE has no dispersion. In our tests r²SCAN+rVV10 made cells of this sheet magnetic with no guest, which is probably false and makes that method's values noisy. Each value under energies includes the change that rev-vdW-DF2 gave on a shifted 4×4 k-mesh. The periodic cell is neutral, with one guest, and the sheet free-standing, with no substrate, metal film or field. Energies are static, with no zero-point or thermal terms, and with collinear spin and no spin–orbit coupling.", "search": "The learned potential PET-MAD-S 1.6 proposed the structures: it dropped the atom on up to ten spots of each face (or of one, where they're alike) and put it at 16 random places in the sheet, all within 2.5 Å of the cell's middle, and relaxed 13 ways through, of which 2 had their minima relaxed in DFT. The minima and tops given here were then relaxed in rev-vdW-DF2, with every atom free and the cell fixed, the tops by a climbing elastic band. The atom was also dropped on any of the usual sites that those lacked in rev-vdW-DF2 itself. The path is the lowest over all those hops, which may be joined through copies by symmetry. Hops that looked far lower than the highest weren't climbed. No path was tried on which the atom stays behind in place of one of the sheet's, so a lower route may exist.", "lab_check": "The barriers are unchecked, as we found no measured one for a metal's passage through a known opening. Against related measurements, mostly on supported sheets or bulk crystals, r²SCAN+rVV10 missed two of our marks. Taking a top under the free atom's energy plus 0.3 eV as passable, it gave 4 of 5 reported outcomes (3 of them inferred with DFT's help), but not the only one that was blocked, Au at bilayer silica. For K on graphene it gave a binding 46% (0.46 eV) stronger, and a height just over 7% lower, than those on graphite, against marks of 25% and 7%. It met our marks on 6 bond lengths in graphene's holes (1.2% off on average; 4 are EXAFS fits of N-doped carbon powders) and on adatoms' sites and magnetism (5 of 6 right, but not Co's site).", "known_errors": "The search can miss a lower path or minimum. A second one, with other random starts and twice the effort, moved 5 of 58 random cases' barriers by over 0.1 eV: one down by 0.4 eV (53%), and four up by 8 to 14%. Another learned potential led DFT to a barrier over 0.1 eV lower in 2 of 27 (by 4 to 5%), and to such a deeper minimum in 1 of 28 (by 7% of its binding). Cells about twice as large moved 10 barriers by 0.05 eV on average (1.5% of their mean, but 45% of the smallest), and their binding energies by up to 7%, though the cases that depend most on the k-mesh weren't among them. In 4 cases VASP, on the same structures, differed by up to 0.02 eV in the barrier (at most 8%) and up to 0.13 eV in the binding energy (29% of that one).", "definitions": "A minimum counts if the guest has pulled none of the sheet's atoms from its place, or else only where no other was found. A landing is the lowest such one that an atom dropped from that side relaxed into, which can lie within the sheet, or at which the proposed paths stopped at over 2.1 Å from the middle on that side, if the way from there has the same top. A barrier is the path's top over that landing, so it leaves out the energy to get away again afterwards. The binding energy is the free atom's and the empty sheet's, less that of the deepest minimum that counts, which needn't lie on the path. A height is over the sheet's middle plane, as that lies about the atom. The solid metal is bcc V.", "empty_sheet": {"cell": "Nb16S32", "unstrained_lattice_constant_A": 3.332, "faces_are_alike": true, "widest_straight_channel_radius_to_the_nuclei_A": 1.91, "cell_moment_muB": {"rev-vdW-DF2": 0.0, "r²SCAN+rVV10": 0.0, "RPBE": 0.03}, "work_function_of_the_upper_face_eV": 6.26}, "free_atom_moment_muB": {"rev-vdW-DF2": 5.0, "r²SCAN+rVV10": 5.0, "RPBE": 5.0}, "energies": {"barrier_from_above_eV": {"rev-vdW-DF2": 2.62, "r²SCAN+rVV10": 3.0, "RPBE": 2.65}, "binding_energy_eV": {"rev-vdW-DF2": 5.92, "r²SCAN+rVV10": 4.88, "RPBE": 5.07}, "top_over_the_free_atom_eV": {"rev-vdW-DF2": -3.29, "r²SCAN+rVV10": -1.88, "RPBE": -2.42}, "deepest_minimum_over_the_solid_metal_eV": {"rev-vdW-DF2": -0.35}, "top_over_the_solid_metal_eV": {"rev-vdW-DF2": 2.27}}, "agreement": {"barrier_from_above": "The 3 functionals span 0.38 eV (15% of rev-vdW-DF2's value), and agree on the sign.", "binding_energy": "The 3 functionals span 1.04 eV (18% of rev-vdW-DF2's value), and agree on the sign.", "top_over_the_free_atom": "The 3 functionals span 1.41 eV (43% of rev-vdW-DF2's value), and agree on the sign."}, "rates": {"about": "log₁₀ of the passages a second of an atom at the upper landing, by Arrhenius's law with an assumed, and not calculated, attempt frequency of 10¹³ per second. It leaves out getting away on the far side, and the atom's leaving by easier ways.", "at_100_C": {"rev-vdW-DF2": -22.4, "r²SCAN+rVV10": -27.5, "RPBE": -22.8, "spread_in_decades": 5.1}, "at_400_C": {"rev-vdW-DF2": -6.6, "r²SCAN+rVV10": -9.5, "RPBE": -6.8, "spread_in_decades": 2.8}}, "landing_from_above": {"height_A": 2.1, "nearest_neighbours_A": {"S": [2.17, 2.17, 2.17], "Nb": [2.87, 2.87, 2.88]}, "guest_hirshfeld_moment_muB": 0.0, "guest_bader_charge_e": 1.09, "largest_move_of_a_sheet_atom_A": 0.21, "cell_moment_muB": {"rev-vdW-DF2": 0.0, "r²SCAN+rVV10": 1.32, "RPBE": 1.74}, "work_function_of_the_upper_face_eV": 5.6}, "top_of_the_path": {"height_A": -0.58, "nearest_neighbours_A": {"S": [2.19, 2.29, 2.3, 2.51, 2.61], "Nb": [2.5, 2.75, 2.92, 3.17]}, "guest_hirshfeld_moment_muB": 0.0, "guest_bader_charge_e": 1.15, "sheet_bonds_opened": ["Nb–S from 2.48 to 3.56 Å", "Nb–S from 2.47 to 4.47 Å"], "largest_move_of_a_sheet_atom_A": 1.24, "cell_moment_muB": {"rev-vdW-DF2": 0.0, "r²SCAN+rVV10": 0.98, "RPBE": 0.0}, "work_function_of_the_upper_face_eV": 5.92, "energy_of_bending_the_sheet_alone_eV": 4.74}, "path": {"about": "From above to below, in rev-vdW-DF2, without the finer mesh. Energies count from the landing from above, and the images' include the smearing's entropy.", "steps": [{"minimum_eV": 0.0, "height_A": 2.1, "nearest_neighbours_A": {"S": [2.17, 2.17, 2.17], "Nb": [2.87, 2.87, 2.88]}}, {"hop": "not climbed, as it looked far lower than the highest"}, {"minimum_eV": 1.07, "height_A": 0.52, "nearest_neighbours_A": {"S": [2.22, 2.26, 2.35, 2.45, 2.54], "Nb": [2.56, 2.89, 2.95, 3.31]}}, {"hop": "climbed", "top_eV": 2.61, "images_height_A": [0.52, 0.34, -0.05, -0.24, -0.58, -0.93, -1.24, -1.22, -1.22], "images_eV": [1.07, 1.73, 2.31, 2.54, 2.63, 2.1, 0.97, 1.1, 0.97], "images_cell_moment_muB": [0, 0, 0, 0, 0, 0, 0, 0, 0], "its_dips_relaxed": [{"minimum_eV": 0.97, "height_A": -1.23, "nearest_neighbours_A": {"S": [2.17, 2.25, 2.44, 2.52, 2.68], "Nb": [2.59, 2.68, 3.19, 3.28]}}]}, {"minimum_eV": 0.97, "height_A": -1.22, "nearest_neighbours_A": {"S": [2.13, 2.33, 2.33, 2.45], "Nb": [2.7, 2.7, 3.15, 3.21]}}, {"hop": "not climbed, as it looked far lower than the highest"}, {"minimum_eV": 0.0, "height_A": -2.1, "nearest_neighbours_A": {"S": [2.17, 2.17, 2.17], "Nb": [2.87, 2.87, 2.88]}}], "higher_paths_tops_eV": [2.64]}, "structures": {"about": "Cartesian positions in Å, from rev-vdW-DF2, of the guest and of 24 of the sheet's atoms about its way.", "cell": [[13.329, 0.0, 0.0], [-6.664, 11.543, 0.0], [0.0, 0.0, 17.0]], "empty": ["Nb 0.02 1.92 0.00", "S 1.66 0.96 1.58", "S 1.66 0.96 -1.58", "S -0.01 3.85 1.56", "S -0.01 3.85 -1.56", "Nb 3.37 -3.85 0.00", "Nb 1.66 -0.95 0.00", "S 3.32 -1.92 1.56", "S 3.32 -1.92 -1.56", "Nb 3.31 1.93 0.00", "Nb -3.31 -3.85 0.00", "S -1.67 -4.81 1.58", "S -1.67 -4.81 -1.58", "S -3.34 -1.92 1.56", "S -3.34 -1.92 -1.56", "Nb -3.35 1.93 0.00", "S -1.67 0.96 1.55", "S -1.67 0.96 -1.55", "Nb -0.02 -3.84 0.00", "S 1.66 -4.81 1.55", "S 1.66 -4.81 -1.55", "Nb -1.66 -0.98 0.00", "S 0.00 -1.92 1.57", "S 0.00 -1.92 -1.57"], "landing_from_above": ["V -0.01 0.00 2.16", "Nb 0.00 1.96 0.06", "S 1.83 1.05 1.66", "S 1.64 0.95 -1.50", "S 0.00 3.88 1.61", "S 0.00 3.83 -1.55", "Nb 3.32 -3.83 0.00", "Nb 1.71 -0.98 0.07", "S 3.36 -1.94 1.61", "S 3.32 -1.91 -1.56", "Nb 3.38 1.95 -0.03", "Nb -3.31 -3.83 0.00", "S -1.67 -4.86 1.53", "S -1.67 -4.79 -1.60", "S -3.36 -1.94 1.61", "S -3.32 -1.91 -1.55", "Nb -3.38 1.95 -0.03", "S -1.83 1.06 1.65", "S -1.64 0.95 -1.50", "Nb 0.00 -3.90 -0.03", "S 1.67 -4.85 1.53", "S 1.68 -4.79 -1.60", "Nb -1.69 -0.98 0.06", "S 0.01 -2.11 1.66", "S 0.00 -1.89 -1.50"], "top_of_the_path": ["V -0.02 -0.66 -0.62", "Nb -0.04 2.13 0.23", "S 1.51 0.48 1.15", "S 1.37 1.11 -1.72", "S 0.00 4.00 1.71", "S -0.09 3.84 -1.46", "Nb 3.40 -3.95 -0.26", "Nb 2.45 -0.94 -0.83", "S 3.35 -1.93 1.15", "S 3.92 -2.24 -2.08", "Nb 3.24 1.95 -0.09", "Nb -3.35 -3.87 0.16", "S -1.55 -4.80 1.49", "S -1.72 -4.76 -1.60", "S -3.67 -2.15 2.03", "S -3.11 -1.80 -1.09", "Nb -3.46 2.04 0.26", "S -1.76 1.40 2.11", "S -1.72 0.83 -1.04", "Nb 0.05 -3.81 -0.28", "S 1.66 -4.68 1.37", "S 1.72 -4.93 -1.76", "Nb -2.20 -0.63 1.05", "S -0.24 -1.92 1.28", "S 0.53 -2.13 -2.15"]}, "run_times": ["relaxation with rev-vdW-DF2 in our DFT code (3 atoms): 11 s on 8 vCPUs (AMD EPYC).", "starting structures, relaxed by the learned potential PET-MAD-S 1.6 (48 atoms): 43 s on 4 vCPUs (AMD EPYC).", "rev-vdW-DF2 relaxations in our DFT code, with searches for lower electronic states, 12 runs (48 to 49 atoms): 61 to 442 s each on 16 vCPUs (AMD EPYC, AMD EPYC 9755, Intel Xeon).", "a search for resting places and paths, by the learned potential PET-MAD-S 1.6 (49 atoms): 740 s on 8 vCPUs (AMD EPYC).", "rev-vdW-DF2 climbing elastic band in our DFT code, with a search for lower electronic states at its top, 2 runs (49 atoms): 491 to 696 s each on 16 vCPUs (Intel Xeon).", "single points in our DFT code, with searches for lower electronic states, by rev-vdW-DF2, r²SCAN+rVV10, RPBE, 4 runs (1 to 49 atoms): 94 to 4,829 s each on 16 vCPUs (AMD EPYC, Intel Xeon).", "single points in our DFT code, with searches for lower electronic states, by rev-vdW-DF2 (48 atoms): 83 s on 16 vCPUs (AMD EPYC).", "rev-vdW-DF2 relaxation of the solid metal in our DFT code (1 atoms): 18 s on 8 vCPUs (AMD EPYC)."]}